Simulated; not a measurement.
{"formula": "SrLaAgTe2Se", "space_group": "Cmcm", "property": "effective masses", "method": {"name": "r²SCAN+rVV10 without spin–orbit coupling or phonons, as the bare bands' conductivity masses, averaged over each edge's carriers at 300 K", "program": "The DFT code and BoltzTraP2 26.3.1", "known_error": "In our tests against HSE06 with spin–orbit coupling, r²SCAN's mean masses were 8% off for the electrons of 12 semiconductors and 13% off for the holes of nine, which were mostly too light."}, "notes": ["A carrier's mass is the harmonic mean over directions.", "The distance to the next band is the least at one k-point, among the states within 0.1 eV of the edge.", "Spin–orbit coupling on its heavy atoms can change the masses markedly.", "Coordinates of k are in the reciprocal axes of the conventional cell.", "The remaining notes are on the crystal's structure and ground state.", "r²SCAN+rVV10 puts Cu's and Ag's filled d levels too high, so such a compound's gap is typically 0.6 to 1.1 eV too narrow, and can close.", "With spin–orbit coupling a gap in r²SCAN+rVV10 is usually too narrow, so it needn't be nearer the real one than the gap without."], "values": {"electron_mass_mₑ": 0.7, "electron_masses_by_direction_mₑ": {"along a": 0.46, "along b": 0.85, "along c": 1.1}, "electron_density_of_states_mass_mₑ": 0.74, "effective_density_of_conduction_states_at_300_K_per_cm3": 1.6e+19, "conduction_bottom_at": "zone-boundary point k = (0, 1, 0)", "distance_to_the_next_conduction_band_eV": 0.2, "hole_mass_mₑ": 0.74, "hole_masses_by_direction_mₑ": {"along c": 0.64, "along a": 0.71, "along b": 0.94}, "hole_density_of_states_mass_mₑ": 0.69, "effective_density_of_valence_states_at_300_K_per_cm3": 1.4e+19, "valence_top_at": "Γ", "distance_to_the_next_valence_band_eV": 0.03}, "structure": {"cell": {"a": 4.475, "b": 14.593, "c": 11.16}, "sites": [["Ag", "4c", 0, 0.4773, 0.25], ["Sr", "4c", 0, 0.7359, 0.25], ["La", "4a", 0, 0, 0], ["Te", "8f", 0, 0.3497, 0.0643], ["Se", "4c", 0, 0.0831, 0.25]], "relaxed_in": "r²SCAN+rVV10", "starting_structure": "a calculated one from the Open Quantum Materials Database"}, "ground_state": {"method": "r²SCAN+rVV10", "program": "dft", "energy_above_hull_meV_per_atom": 32, "magnetic_order": "none"}, "run_times": {"this_property": ["r²SCAN+rVV10 single point with band energies, 6 runs (12 atoms, 24 k-points): from 10 s (bands at 40 k-points) to 46 s (bands at 169 k-points) on 16 vCPUs, summing to 2.4 min.", "BoltzTraP2, band interpolation and Boltzmann transport (12 atoms, 6 bands, 473 irreducible k-points): 18 s on 4 vCPUs (Intel Xeon).", "Together these used 39 vCPU-minutes."]}}